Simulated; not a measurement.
{"formula": "Cu3TeS4", "space_group": "Pmn2_1", "property": "orbital make-up of the electronic states", "method": {"name": "r²SCAN, with Löwdin's projections of the states", "program": "our DFT code", "known_error": "In our tests on 61 crystals, our DFT code and VASP agreed within 0.05 eV on a centre and 1 point on a share nine times in ten, but another choice of orbitals often changes a share by 10 to 60% of itself, and typically moves a centre by 0.1 eV, or by 0.3 for an early metal's d and 0.7 for a metal's p."}, "notes": ["Our DFT code projects the states on free atoms' orbitals, made orthogonal by Löwdin's method, and our own script averages over energy, so counts and shares are approximate.", "A shell's centre is the mean energy of the middle 80% of its filled states, over all its element's atoms, and its marks are the means around their 10% and 90% points. Its count includes its share of the bonds, so a formally empty shell has one too.", "Energies are from the Fermi level, and states are counted down to −12 eV, or −17 for Te 5s, Te 5p and S 3p. A shell may have gaps between its marks, so its centre is a mean and needn't be a level. Weight in a distant band can pull a mark far out, and the centre too.", "Densities of states are of both spins, and are converged to about 5%, except beside narrow peaks and in dips. Those at the Fermi level are averaged over about 0.1 eV, so beside a steep edge they take in its tail.", "The rest of the states lies in shells that aren't named, such as most elements' outer s, or in no orbital, as between the atoms. Most metals' empty p shells aren't projected on, so their neighbours' counts and shares take in part of that weight.", "These states are calculated without spin–orbit coupling, which would split Te 5p."], "structure": {"cell": {"a": 7.532, "b": 6.486, "c": 6.48}, "sites": [["Cu", "2a", 0, 0.1762, 0], ["Cu", "4b", 0.2494, 0.6688, 0.0035], ["Te", "2a", 0, 0.8304, 0.5068], ["S", "2a", 0, 0.1942, 0.6497], ["S", "2a", 0, 0.841, 0.0829], ["S", "4b", 0.2269, 0.3516, 0.1549]], "relaxed_in": "r²SCAN", "starting_structure": "a calculated one from the Alexandria database"}, "values": {"filled_shells": {"Cu 3d": {"electrons_per_atom": 9.6, "centre_eV": -2.44, "lower_mark_eV": -4.3, "upper_mark_eV": -1.0}, "Te 5s": {"electrons_per_atom": 1.9, "centre_eV": -11.98, "lower_mark_eV": -15.2, "upper_mark_eV": -4.2}, "Te 5p": {"electrons_per_atom": 3.2, "centre_eV": null, "lower_mark_eV": null, "upper_mark_eV": -1.4}, "S 3p": {"electrons_per_atom": 4.7, "centre_eV": -3.9, "lower_mark_eV": -6.0, "upper_mark_eV": -0.6}}, "states_at_the_fermi_level_per_eV_per_atom": 0.69, "mean_states_per_eV_per_atom_in_ranges_from_the_fermi_level": {"−1.5 to 0 eV": 0.85, "−0.3 to 0 eV": 0.71, "0 to 0.3 eV": 0.39, "0 to 1.5 eV": 0.31}, "shares_at_the_fermi_level_percent": {"S 3p": 58, "Cu 3d": 33, "Te 5s": 4, "Te 5p": 2, "the rest": 3}, "states_at_the_fermi_level_per_eV_per_atom_of_its_element": {"Cu 3d": 0.6, "Te 5s": 0.22, "Te 5p": 0.11, "S 3p": 0.79}}, "ground_state": {"method": "r²SCAN", "program": "our DFT code", "energy_above_hull_meV_per_atom": 75, "magnetic_order": "none"}, "notes_on_the_results": {"notes": ["Part of Te 5p lies far down, among the s bands, which pull its lower mark down to −10.3 eV, and can pull its centre too, which comes out at −4.88 eV, so neither is given as a value.", "Within 1.5 eV of the Fermi level the density of states, per eV and atom and averaged over about 0.1 eV, is highest (1.14) at −1.25 eV. It stays above half of that from −2.73 to +0.08 eV, which reaches beyond those 1.5 eV. Unaveraged, it is under 0.002, as in a gap or a very light band, from about +0.43 to +0.93 eV."]}, "run_times": {"this_property": ["Our DFT code, r²SCAN single point with density of states (16 atoms, 180 k-points, 900-point k-mesh for the density of states): 95 s on 16 vCPUs (Intel Xeon)."]}}